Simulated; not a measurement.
{"formula": "Tl2ScInF6", "space_group": "R-3", "property": "band gap", "method": {"name": "HSE06, without phonons or spin–orbit coupling, but for the values that name the coupling", "program": "dft", "known_error": "In our tests on ten halides of Tl or Pb, HSE06 without spin–orbit coupling missed the measured gap by 0.3 eV on average, either way."}, "notes": ["HSE06's band edges were sought on its k-mesh, at points where the ground state's bands lie at or near their edges, and where its own levels pointed to a narrower gap. So a place that symmetry doesn't fix is usually taken from those bands, and is only rough.", "The change that spin–orbit coupling makes to the gap is from HSE06 made self-consistent with it.", "In our tests on five halides of Tl or Pb, HSE06's gap with the coupling was 0.4 to 1.0 eV narrower than the measured one.", "Coordinates of k are in the reciprocal axes of the conventional cell."], "structure": {"cell": {"a": 6.652, "c": 14.488}, "sites": [["Tl", "6c", 0, 0, 0.2462], ["Sc", "3a", 0, 0, 0], ["In", "3b", 0, 0, 0.5], ["F", "18f", 0.0463, 0.2646, 0.0829]], "relaxed_in": "r²SCAN", "starting_structure": "a calculated one from the Alexandria database"}, "values": {"band_gap_eV": 3.43, "gap_type": "indirect", "valence_top_at": "Γ", "conduction_bottom_at": "near k = (0.75, −0.53, 0.44)", "least_direct_gap_eV": 4.08, "least_direct_gap_at": "near k = (0.68, −0.45, 0.39)", "band_gap_with_spin_orbit_eV": 3.26, "least_direct_gap_with_spin_orbit_eV": 3.91}, "ground_state": {"method": "r²SCAN", "program": "dft", "energy_above_hull_meV_per_atom": 53, "band_gap_eV": 2.88, "band_gap_with_spin_orbit_eV": 2.7, "magnetic_order": "none"}, "run_times": {"this_property": ["HSE06 single point with band energies, 2 runs (10 atoms): 15 s (3×3×3 k-mesh, bands at 2 k-points) and 38 s (4×4×4 k-mesh, bands at 3 k-points) on 16 vCPUs (Intel Xeon).", "HSE06+SOC single point with band energies (10 atoms, 3×3×3 k-mesh, bands at 2 k-points): 92 s on 16 vCPUs (Intel Xeon).", "Together these used 39 vCPU-minutes."]}}